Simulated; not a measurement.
{"formula": "Ga(SO4)(OH)", "space_group": "C2/c", "property": "band gap", "method": {"name": "HSE06, without phonons or spin–orbit coupling, but for the values that name the coupling", "program": "dft"}, "structure": {"cell": {"a": 7.291, "b": 7.135, "c": 7.161, "beta": 119.4}, "sites": [["Ga", "4a", 0, 0, 0], ["H", "4e", 0, 0.2269, 0.25], ["S", "4e", 0, 0.6175, 0.25], ["O", "4e", 0, 0.0912, 0.25], ["O", "8f", 0.0025, 0.2645, 0.9207], ["O", "8f", 0.1836, 0.4919, 0.3407]], "relaxed_in": "r²SCAN", "starting_structure": "a guess, made by putting other elements into another crystal's structure, and relaxing or resizing it with learned potentials"}, "values": {"band_gap_eV": 6.25, "gap_type": "direct", "valence_top_at": "Γ", "conduction_bottom_at": "Γ", "least_direct_gap_eV": 6.25, "band_gap_with_spin_orbit_eV": 6.25}, "ground_state": {"method": "r²SCAN", "program": "dft", "energy_above_hull_meV_per_atom": 0, "band_gap_eV": 4.97, "magnetic_order": "none"}, "notes_on_the_results": {"notes": ["Spin–orbit coupling doesn't change the gap in r²SCAN on this structure, and so is taken not to change HSE06's."], "on_the_method": {"known_error": "In our tests on 19 crystals other than halides to which it gave over 6 eV, HSE06 missed the measured gap, mostly an edge of absorption, by 0.65 eV on average, and was usually too narrow."}}, "run_times": {"this_property": ["HSE06 single point with band energies (16 atoms, 45 k-points, bands at 5 k-points): 17 s on 16 vCPUs (Intel Xeon).", "r²SCAN+SOC single point with band energies (16 atoms, 64 k-points, with a search for the band edges over many further k-points): 14 s on 16 vCPUs (Intel Xeon).", "Together these used 8.3 vCPU-minutes.", "Of these, the runs added for a study of the band edges with spin–orbit coupling (methods run: r²SCAN+SOC) used 3.7 vCPU-minutes.", "A calculation may also rest on runs that weren't added for it."]}}